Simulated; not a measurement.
{"formula": "K6Ge2O7", "space_group": "P2_1/c", "property": "second-order optical susceptibility", "method": {"name": "the symmetry of the structure as r²SCAN relaxed it, within 0.03 Å", "program": "dft", "known_error": "It is exact for that structure, but the relaxation can lose a weak distortion, and can't find one that the starting structure's symmetry forbids."}, "notes": ["The remaining notes are on the crystal's structure and ground state.", "The gap in r²SCAN is typically 20 to 30% too narrow, by our tests."], "structure": {"cell": {"a": 6.528, "b": 9.082, "c": 11.119, "beta": 124.14}, "sites": [["K", "4e", 0.0964, 0.2107, 0.2201], ["K", "4e", 0.2932, 0.5266, 0.0442], ["K", "4e", 0.4539, 0.1494, 0.0761], ["Ge", "4e", 0.1852, 0.6426, 0.6315], ["O", "2a", 0, 0, 0], ["O", "4e", 0.0098, 0.2037, 0.4353], ["O", "4e", 0.2511, 0.5872, 0.8], ["O", "4e", 0.4508, 0.6632, 0.6301]], "relaxed_in": "r²SCAN", "starting_structure": "a calculated one from the Materials Project"}, "values": {"powder_d_pm_per_V": 0.0, "largest_d_with_pump_and_harmonic_polarised_alike_pm_per_V": 0.0}, "ground_state": {"method": "r²SCAN", "program": "dft", "energy_above_hull_meV_per_atom": 0, "magnetic_order": "none"}, "notes_on_the_results": {"notes": ["It is zero, since the crystal has an inversion centre.", "The remaining notes are on the crystal's structure and ground state.", "The crystal's relaxation began in space group Pc with 30 atoms in the primitive cell, and ended within 0.03 Å of the higher symmetry of space group P2_1/c."]}}